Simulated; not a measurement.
{"material": "amorphous Ge₃₅Sb₈Se₅₇", "nominal_atomic_percent": {"Ge": 35.0, "Sb": 8.0, "Se": 57.0}, "how_its_cells_were_made": "A learned potential (a NEP) cooled 6 melts of about 100 atoms (starting temperature 1200 K) at 0.7 K/ps, under 0.3 GPa, and another, PET-MAD, annealed them. VASP, in r²SCAN+rVV10 without spin, then relaxed each glass's atoms and volume at 0 K. The melts were cooled under a load, which was chosen to bring six trial glasses near their measured densities. So fast a quench leaves more disorder than a real glass has, and the composition may really crystallise or unmix.", "cell": "Number 2 of 6. One cell's values scatter about the glass's.", "atoms_in_the_cell": {"Ge": 35, "Sb": 8, "Se": 57}, "structure": {"method": "A learned potential's quench, last relaxed in r²SCAN+rVV10 by our DFT code.", "cubic_cell_side_angstrom": 14.231, "positions_angstrom": {"Ge": [[13.45, 10.5, 0.27], [10.21, 1.72, 8.33], [5.06, 5.26, 1.6], [10.19, 0.31, 3.95], [0.77, 9.8, 8.79], [7.99, 1.37, 3.08], [12.07, 7.83, 7.57], [4.05, 7.77, 11.26], [2.54, 4.82, 10.02], [14.19, 3.82, 12.62], [6.96, 12.4, 2.67], [3.13, 10.89, 0.09], [5.88, 3.5, 9.94], [5.02, 0.29, 11.69], [6.98, 13.05, 6.18], [12.44, 6.05, 0.98], [12.72, 5.39, 5.04], [6.01, 10.14, 3.11], [4.33, 11.03, 10.83], [0.48, 13.2, 2.0], [0.48, 0.93, 5.13], [3.2, 2.56, 12.68], [9.23, 14.1, 14.1], [9.08, 4.72, 9.53], [8.58, 1.43, 10.31], [1.14, 10.25, 3.37], [8.13, 7.11, 3.0], [10.66, 8.66, 13.03], [8.42, 6.57, 0.52], [4.97, 11.08, 7.55], [1.86, 3.73, 6.65], [3.93, 8.39, 2.76], [8.97, 6.47, 5.31], [9.48, 1.67, 5.97], [9.24, 4.0, 5.01]], "Sb": [[12.75, 14.19, 12.62], [13.93, 0.19, 8.25], [1.18, 7.68, 5.72], [2.01, 4.51, 3.02], [11.37, 6.53, 11.54], [11.25, 2.2, 2.02], [5.58, 7.13, 7.56], [11.83, 10.51, 9.77]], "Se": [[13.98, 6.16, 7.34], [3.67, 4.84, 12.09], [14.18, 6.87, 3.53], [0.75, 13.32, 13.87], [6.52, 5.29, 13.99], [1.39, 2.73, 14.19], [5.56, 12.36, 12.4], [13.17, 11.48, 2.69], [11.18, 3.86, 8.81], [6.28, 0.87, 9.66], [3.73, 3.46, 8.45], [4.4, 9.04, 6.36], [13.2, 2.21, 6.41], [0.47, 3.67, 10.31], [8.34, 8.56, 13.45], [2.5, 7.08, 9.39], [5.9, 0.26, 2.76], [2.94, 6.34, 1.27], [5.08, 9.34, 0.76], [10.82, 10.87, 12.18], [8.49, 3.46, 11.51], [0.29, 13.02, 6.12], [12.18, 2.57, 12.62], [2.63, 1.89, 5.15], [13.36, 8.54, 10.41], [14.04, 11.93, 9.88], [3.41, 12.27, 9.06], [3.03, 5.52, 5.23], [8.71, 2.04, 0.72], [11.79, 8.52, 0.94], [7.95, 7.95, 6.83], [9.13, 6.95, 10.22], [11.48, 13.62, 0.56], [4.25, 3.2, 2.35], [11.17, 7.43, 5.1], [8.34, 9.43, 2.95], [4.72, 12.65, 5.69], [8.52, 12.26, 4.56], [2.81, 0.86, 11.05], [11.46, 13.98, 8.87], [10.32, 5.3, 13.84], [5.6, 9.21, 9.9], [1.32, 9.31, 1.01], [8.19, 12.14, 0.61], [14.0, 6.12, 13.2], [7.15, 1.17, 6.42], [5.23, 1.73, 13.58], [13.47, 9.73, 6.7], [2.44, 12.42, 3.0], [9.42, 13.9, 11.71], [7.28, 11.69, 8.08], [5.76, 6.65, 3.47], [7.35, 4.22, 8.03], [7.26, 3.56, 3.74], [10.78, 4.46, 3.17], [2.6, 9.83, 12.0], [14.08, 1.12, 2.81]]}}, "density": {"method": "The volume that VASP's r²SCAN+rVV10 gave after the learned potential's quench.", "known_error": "It was about 4% under the measured density in 32 chalcogenide glasses and films.", "g_per_cm3": 4.62}, "thermal_conductivity": {"method": "Calculated by the harmonic theory of Allen and Feldman, in r²SCAN+rVV10 without spin, by our plane-wave PAW DFT code. That relaxed the cell's atoms again at its volume, to 0.003 eV/Å, and found its force constants by perturbation theory, at 300 eV and Γ. They were interpolated to 4×4×4 wavevectors, with the long-ranged forces of the Born charges. A mode's diffusivity sums its couplings to the others by the heat flux, and we gave that sum's delta function a Gaussian's standard deviation of 0.4 meV, which is four spacings of the lower half of the modes. The modes have Bose–Einstein statistics, and the structure is frozen at every temperature. Anharmonicity, the long free paths of sound waves, any electrons' heat and a film's interfaces are left out.", "known_error": "It usually reads low, and it failed its check on changes. For about 35 chalcogenide glasses and films at room temperature, it gave a median of about 0.75 of the measured value, and 0.6 to 1.15 for eight in ten. Most bulk selenides read about 0.7, as did Ge₂Sb₂Te₅, the best-measured film, while one laboratory's films and two Te-rich glasses mostly read high. It followed the changes among bulk Ge–Ga–Se glasses, but among like tellurides it did worse than assuming none. Other temperatures are unchecked, and many such glasses soften or crystallise below 600 K.", "at_300_k_w_per_m_k": 0.164, "along_x_y_and_z_at_300_k_w_per_m_k": [0.153, 0.173, 0.166], "by_temperature_w_per_m_k": {"100 K": 0.146, "150 K": 0.156, "200 K": 0.161, "250 K": 0.163, "300 K": 0.164, "400 K": 0.165, "500 K": 0.166, "600 K": 0.166}}, "dielectric_response": {"method": "Perturbation theory in r²SCAN+rVV10 by our DFT code, on one shifted k-point, with the ions' part from the harmonic modes at Γ. One soft mode can dominate that part in a cell.", "known_error": "These weren't checked against measurements, and defect levels in a quenched cell's gap can inflate them. In 99 chalcogenide cells the electronic constant was a median 6% above that of a method in VASP, and the static one 9%. In this cell, the program warned that the k-points may be too few for this response.", "electronic_dielectric_constant": 9.7, "static_dielectric_constant": 18.3, "mean_born_charges_e": {"Ge": 2.2, "Sb": 2.62, "Se": -1.72}}, "run_times": ["r²SCAN+rVV10 relaxation, perturbation theory with a field and Allen–Feldman sums in our DFT code (100 atoms): 1,104 s on 16 vCPUs (AMD EPYC)."]}